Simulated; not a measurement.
{"film": "hydrogenated amorphous silicon nitride (SiN:H) with 20% H", "gas": "CO", "method": "Plane-wave PAW DFT in VASP 6.6.1, at Γ, in fixed periodic cells with one neutral molecule or atom of the gas. The learned potential PET-MAD-S 1.6, with D3, proposed the sites and paths, and chose the optimiser's steps. Any structure here was then relaxed on r²SCAN+rVV10's own forces, with a cutoff of 400 eV and VASP's standard PAW datasets for most non-metals. Those settings also gave the vibrations, and leave multiple bonds such as N₂'s about 1% too long. Energies are single points at those structures, with more accurate datasets and a cutoff of 600 eV, in r²SCAN+rVV10, rev-vdW-DF2, PBE0-D3(BJ) and r²SCAN. The last lacks long-range dispersion, and any of them may prefer another site or path than the first's. Spin is assumed to be absent. Energies have no zero-point or thermal term, unless they say so.", "cells": "The film is modelled by 5 periodic cells, with no surface, which were chosen from 12 for a low energy and a wide gap. Each was built from chosen groups, with no dangling bond, by Wooten, Winer and Weaire's bond switching on our own rough springs, at a chosen 2.5 g/cm³, so its chemistry is assumed, and a deposited film has more defects. The learned potential PET-MAD-S 1.6 then relaxed each, with or without a brief anneal, and kept whichever of 40 or more local disturbances lowered it, and r²SCAN+rVV10 relaxed it to zero stress. Relaxing them left one twofold N, in the fourth. This case tried 5 of them, with their atoms relaxed again in VASP.", "check_against_measurements": "This case has no verdict of its own. r²SCAN+rVV10's medians, with zero-point energy, were compared with measurements by marks that were set beforehand. For He, Ne, H₂, O₂, Ar and N₂ in plain, melt-quenched amorphous SiO₂ they're 0.07 eV from silica glass's heats of solution on average, and five bind too strongly. That passes the mark of 0.1 eV, but is 64% of their mean size, so it shows little more than that they're small. SiO₂ of ordinary density that was built by bond switching does the same.", "known_errors": "These are in r²SCAN+rVV10, with percentages of the values' mean size. A case's cells scatter by 0.12 eV (33%) on average, as a standard deviation, so a median of five is itself rough. In cells of 22 films, nearly all of light elements, eight k-points, relaxing at the final settings, or single points in a second code (our DFT code) each moved the value by at most 0.006 eV (under 2%) on average, as did eight copies of the cell with one molecule, in the learned potential. A harder search from another seed found a site more than 0.05 eV lower in 1 of 30 cells, by 0.38 eV (57% of that one).", "film_alone": {"atoms_in_a_cell": {"Si": 44, "N": 62, "H": 26}, "density_g_per_cm3": 2.52, "median_gap_at_Γ_eV": {"r²SCAN+rVV10": 4.0, "rev-vdW-DF2": 3.49, "PBE0-D3(BJ)": 5.73, "r²SCAN": 4.16}}, "definitions": "A cell's energy of solution is that of moving one molecule or atom from the vacuum to the lowest site found in that cell, and is negative where it binds. The gas has to stay whole, with no new covalent bond, though it may bind to a metal's ion, and H₂O, NH₃, HF and H₂ to any cation. The potential relaxed it from dozens of starts in each cell, and r²SCAN+rVV10 from the lowest few of those. A real film also has rare sites that cells so small lack, which could hold the first of a gas more tightly. The gas's vibrations are harmonic, with the film held. One whose force constant is negative or under 0.05 eV/Å² is listed as soft, and is raised to that wherever it's used. The film's strain energy is that of its atoms as they stand, with the gas taken away, minus the relaxed film's. Two of the film's atoms count as bonded up to 0.33 Å beyond their covalent radii's sum, but not a metal to a metal, Si or Ge, nor two cations that only share an edge. A bond is listed as broken or made only if their distance also changes by more than 0.5 Å.", "cells_with_a_value": 5, "doubts": ["Some of these results are doubtful; see the notes after them."], "free_gas_in_r²SCAN+rVV10": {"bonds_Å": [1.135], "wavenumbers_per_cm": [2190]}, "median_energy_of_solution_eV": {"r²SCAN+rVV10": -0.04, "rev-vdW-DF2": 0.04, "PBE0-D3(BJ)": -0.08, "r²SCAN": 0.26}, "methods_with_dispersion_agree": {"on_the_sign": false, "spread_eV": 0.12}, "r²SCAN+rVV10's_median_with_the_gas's_zero-point_energy_eV": 0.0, "by_cell": {"cell 1": {"energy_above_the_free_gas_eV": {"r²SCAN+rVV10": -0.04, "rev-vdW-DF2": 0.04, "PBE0-D3(BJ)": -0.08, "r²SCAN": 0.26}, "r²SCAN+rVV10": {"zero-point_energy_above_the_free_gas's_eV": 0.05, "gas's_wavenumbers_per_cm": [70, 140, 190, 200, 240, 2130], "gas's_bonds_Å": [1.141], "nearest_contacts_Å": "C···H 2.28, O···H 2.42, O···H 2.47, O···H 2.49, O···H 2.50, O···H 2.62", "gas's_Bader_charge": -0.06, "from_its_centre_to_the_untouched_film's_nearest_atom_Å": 2.26, "film's_largest_move_Å": "H 0.23", "film's_strain_energy_eV": 0.07, "film's_bonds_changed": "none", "gas's_atoms_from_its_centre_Å": "O -0.22 0.08 0.43; C 0.29 -0.11 -0.57", "film's_atoms_within_4_Å_of_that_centre": "H -0.17 2.46 -0.24; H 2.12 0.48 1.23; H -1.96 -1.59 0.33; H -0.23 -2.53 0.58; N 0.68 -2.65 0.14; H -2.66 0.47 0.64; H 0.95 0.41 -2.70; N -1.11 2.81 -0.09; N -1.73 1.20 -2.30; H -1.06 1.30 2.78; Si -2.38 2.11 -0.97; N -3.25 0.99 0.00; Si 3.17 -0.53 1.13; H 2.84 1.47 -1.65; H 2.93 2.13 0.07; N 3.49 -0.94 -0.53; N -1.86 1.91 2.59; N 0.99 1.14 -3.42; Si 0.74 -3.39 -1.40; H 1.05 -1.67 3.21; N -0.66 -2.93 -2.38; Si -0.51 1.97 -3.29; Si -1.51 3.24 1.52; N 2.66 -1.95 2.05; H -1.63 -1.57 3.19; Si 1.99 -3.19 1.10"}}, "cell 2": {"energy_above_the_free_gas_eV": {"r²SCAN+rVV10": 0.2, "rev-vdW-DF2": 0.31, "PBE0-D3(BJ)": 0.16, "r²SCAN": 0.51}, "r²SCAN+rVV10": {"zero-point_energy_above_the_free_gas's_eV": 0.05, "gas's_wavenumbers_per_cm": [80, 150, 190, 210, 280, 2130], "gas's_bonds_Å": [1.141], "nearest_contacts_Å": "C···H 2.00, O···H 2.21, C···H 2.34, O···H 2.52, O···H 2.52, C···H 2.57", "gas's_Bader_charge": -0.08, "from_its_centre_to_the_untouched_film's_nearest_atom_Å": 2.07, "film's_largest_move_Å": "H 0.40", "film's_strain_energy_eV": 0.14, "film's_bonds_changed": "none", "gas's_atoms_from_its_centre_Å": "O -0.06 -0.34 -0.35; C 0.07 0.45 0.47", "film's_atoms_within_4_Å_of_that_centre": "H -0.87 2.04 -0.28; H 1.33 -0.15 -2.05; H 2.11 -1.29 0.50; H 0.05 -2.24 1.29; H -1.74 0.18 1.93; N 2.17 -0.90 1.44; H -2.02 -2.18 0.07; N -0.75 2.69 -1.05; Si 0.98 -1.75 2.33; N -2.31 0.75 -1.99; H 2.04 2.26 -0.91; N -2.26 -0.66 2.14; N 1.06 -0.50 -2.97; H 0.47 2.14 2.36; N -3.01 1.66 0.63; Si -3.08 -1.50 0.86; H 0.45 -3.34 -1.11; N 0.10 -0.84 3.53; Si -1.60 2.22 -2.45; H -2.52 0.07 -2.71; Si -3.54 0.94 -0.82; H -3.42 1.18 1.44; Si 0.66 -2.24 -3.15"}}, "cell 3": {"energy_above_the_free_gas_eV": {"r²SCAN+rVV10": 0.31, "rev-vdW-DF2": 0.42, "PBE0-D3(BJ)": 0.24, "r²SCAN": 0.61}, "r²SCAN+rVV10": {"zero-point_energy_above_the_free_gas's_eV": 0.05, "gas's_wavenumbers_per_cm": [90, 150, 190, 220, 240, 2120], "gas's_bonds_Å": [1.142], "nearest_contacts_Å": "C···H 2.05, C···H 2.10, O···H 2.24, O···H 2.26, C···H 2.51, O···H 2.52", "gas's_Bader_charge": -0.08, "from_its_centre_to_the_untouched_film's_nearest_atom_Å": 2.11, "film's_largest_move_Å": "H 0.34", "film's_strain_energy_eV": 0.15, "film's_bonds_changed": "none", "gas's_atoms_from_its_centre_Å": "O 0.07 0.10 0.47; C -0.10 -0.13 -0.63", "film's_atoms_within_4_Å_of_that_centre": "H 1.08 -1.81 -0.68; H 0.79 1.23 -1.96; H -1.60 0.14 1.96; H -1.38 2.13 0.11; H 0.01 1.02 2.54; H -2.52 0.12 -1.22; N 1.12 2.12 -1.58; H 2.72 0.13 1.24; N -1.59 2.49 -0.83; N 2.61 1.00 1.76; Si -2.45 -1.04 1.97; N -2.89 -0.80 -1.46; N -1.81 -2.52 1.25; H -0.65 -1.80 -2.83; Si 1.70 -3.12 -0.49; N 0.01 -2.01 3.04; N 0.56 1.41 3.31; Si -0.20 3.30 -1.54; Si -0.37 -3.29 1.93; H 0.99 -1.81 3.25"}}, "cell 4": {"energy_above_the_free_gas_eV": {"r²SCAN+rVV10": -0.41, "rev-vdW-DF2": -0.42, "PBE0-D3(BJ)": -0.45, "r²SCAN": -0.17}, "r²SCAN+rVV10": {"zero-point_energy_above_the_free_gas's_eV": 0.02, "gas's_wavenumbers_per_cm": [40, 40, 80, 120, 140, 2160], "gas's_bonds_Å": [1.139], "nearest_contacts_Å": "C···H 2.39, O···H 2.44, O···H 2.74, O···H 2.78, O···H 3.05, C···H 3.19", "gas's_Bader_charge": -0.02, "from_its_centre_to_the_untouched_film's_nearest_atom_Å": 2.91, "film's_largest_move_Å": "H 0.08", "film's_strain_energy_eV": 0.01, "film's_bonds_changed": "none", "gas's_atoms_from_its_centre_Å": "O 0.04 0.40 -0.27; C -0.06 -0.54 0.36", "film's_atoms_within_4_Å_of_that_centre": "H 0.63 2.63 -1.09; H 1.90 -0.26 -2.23; H 0.39 2.80 1.00; H -0.68 -2.64 1.31; H 3.04 0.23 0.25; N 0.72 -2.92 -1.72; H -2.82 -2.04 -0.16; H -0.87 2.51 2.48; H -2.66 -0.40 -2.55; N -3.14 -1.87 0.79; N 2.19 -0.94 -2.92; H 0.76 -3.59 -0.94; H -1.41 -1.88 -2.99; N 2.55 1.77 2.27; N 1.00 3.52 -1.41; N 0.89 3.64 1.24"}}, "cell 5": {"energy_above_the_free_gas_eV": {"r²SCAN+rVV10": -0.45, "rev-vdW-DF2": -0.45, "PBE0-D3(BJ)": -0.49, "r²SCAN": -0.21}, "r²SCAN+rVV10": {"zero-point_energy_above_the_free_gas's_eV": 0.03, "gas's_wavenumbers_per_cm": [40, 50, 60, 110, 150, 2180], "gas's_bonds_Å": [1.136], "nearest_contacts_Å": "C···H 2.55, O···H 2.68, C···H 2.96, C···H 3.24, C···N 3.32, O···H 3.39", "gas's_Bader_charge": -0.01, "from_its_centre_to_the_untouched_film's_nearest_atom_Å": 2.99, "film's_largest_move_Å": "H 0.05", "film's_strain_energy_eV": 0.0, "film's_bonds_changed": "none", "gas's_atoms_from_its_centre_Å": "O 0.17 0.45 0.07; C -0.23 -0.60 -0.09", "film's_atoms_within_4_Å_of_that_centre": "H -2.59 0.66 -1.36; H 1.05 2.91 -0.51; H -0.99 -3.00 -0.50; H -0.89 0.86 -3.21; N -2.59 -0.51 2.24; H 0.94 -3.19 1.47; H 1.98 1.71 -2.53; N 2.83 1.46 -2.02; N 2.52 -1.27 -2.52; H 2.00 2.67 1.85; H 1.86 -1.11 -3.28; N 1.88 3.49 -0.37; H -2.10 -2.20 -2.59"}}}, "notes_on_the_results": {"doubts": ["The gas broke up or bonded to the film in 145 of the learned potential's 984 relaxations to a site. Those runs are left out. Many starts force it into tight places, so that share isn't a likelihood. Such a reaction could hold it more tightly, or carry it through in another form."]}, "run_times": ["r²SCAN+rVV10 relaxation and vibrations of the free gas, in VASP (2 atoms): 667 s on 16 vCPUs (AMD EPYC).", "single points in r²SCAN+rVV10, then rev-vdW-DF2, then r²SCAN, then PBE0-D3(BJ), in VASP, 16 runs (2 to 134 atoms): 187 to 2,034 s each on 16 vCPUs (AMD EPYC, Intel Xeon).", "r²SCAN+rVV10 relaxation of the film alone, in VASP, 7 runs (132 atoms): 137 to 425 s each on 16 vCPUs (AMD EPYC, Intel Xeon).", "the search for sites and paths with the learned potential PET-MAD-S 1.6, 5 runs (134 atoms): 2,433 to 7,780 s each on 16 vCPUs (AMD EPYC, Intel Xeon).", "r²SCAN+rVV10 relaxation of the gas at a site, in VASP, 12 runs (134 atoms): 163 to 1,195 s each on 16 vCPUs (AMD EPYC).", "r²SCAN+rVV10 search for the saddle at a top, in VASP, 15 runs (134 atoms): 329 to 2,809 s each on 16 vCPUs (AMD EPYC, Intel Xeon).", "r²SCAN+rVV10 relaxations from both sides of the highest top, in VASP, 5 runs (134 atoms): 1,173 to 2,116 s each on 16 vCPUs (AMD EPYC).", "single points in r²SCAN+rVV10, in VASP, 10 runs (132 atoms): 174 to 406 s each on 16 vCPUs (AMD EPYC, Intel Xeon).", "r²SCAN+rVV10 vibrations of the gas in the held film, in VASP, 10 runs (134 atoms): 640 to 1,279 s each on 16 vCPUs (AMD EPYC, Intel Xeon)."]}